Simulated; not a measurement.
{"formula": "MgMn2Br6", "space_group": "C2/m", "property": "band gap", "method": {"name": "HSE06, without phonons or spin–orbit coupling", "program": "dft"}, "notes": ["Whether the gap is direct is judged in the zone of the magnetic cell, which is twice as large as the crystal's primitive cell and folds its bands.", "Excitations within a partly filled d shell can absorb light far below this gap.", "The remaining notes are on the crystal's structure and ground state.", "r²SCAN+U+rVV10 can choose the wrong magnetic order, or give one to a crystal that really has none."], "values": {"band_gap_eV": 4.31, "gap_type": "indirect, but nearly direct", "least_direct_gap_eV": 4.33, "sizes_of_the_largest_moments_within_atomic_spheres_μB": {"Mn": 4.57}}, "structure": {"cell": {"a": 16.757, "b": 3.85, "c": 7.688, "beta": 103.1}, "sites": [["Mg", "2a", 0, 0, 0], ["Mn", "4i", 0.3337, 0, 0.6672], ["Br", "4i", 0.1638, 0, 0.0865], ["Br", "4i", 0.1684, 0, 0.5789], ["Br", "4i", 0.4987, 0, 0.7576]], "relaxed_in": "r²SCAN+U+rVV10 (U = 1.7 eV on Mn)", "starting_structure": "a calculated one from the Alexandria database"}, "ground_state": {"method": "r²SCAN+U+rVV10", "program": "dft", "energy_above_hull_meV_per_atom": 0, "band_gap_eV": 3.67, "magnetic_order": "antiferromagnetic"}, "notes_on_the_results": {"on_the_method": {"known_error": "We have no test on such salts of divalent manganese, and in our tests on ten ionic halides without moments, to which it gave 4 to 6 eV, HSE06 was 1.1 to 2.6 eV narrower than the measured band gap."}}, "run_times": {"this_property": ["HSE06 single point with band energies (18 atoms, 15 k-points, bands at 5 k-points, spin-polarised): 49 s on 16 vCPUs (Intel Xeon)."]}}